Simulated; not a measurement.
{"formula": "Co4RhAl5", "space_group": "P4/mmm", "property": "altermagnetism and spin splitting", "method": {"name": "r²SCAN", "program": "dft", "known_error": "Its classing of a given order agreed with a second analysis for all 137 antiferromagnets in our tests, so it is as sure as the calculated order and structure."}, "notes": ["The remaining notes are on the crystal's structure and ground state.", "r²SCAN puts the magnetic metals Cr, Fe and Co too low in energy beside many of their compounds, so one that has been made can seem unstable, most of all where that element is among its competing phases.", "r²SCAN can give a metal moments that are too large, or that the real one lacks, and can choose the wrong order."], "structure": {"cell": {"a": 2.88, "c": 14.176}, "sites": [["Co", "2g", 0, 0, 0.2057], ["Co", "2g", 0, 0, 0.4018], ["Rh", "1a", 0, 0, 0], ["Al", "1d", 0.5, 0.5, 0.5], ["Al", "2h", 0.5, 0.5, 0.109], ["Al", "2h", 0.5, 0.5, 0.3041]], "relaxed_in": "r²SCAN", "starting_structure": "a calculated one from the Alexandria database"}, "values": {"is_altermagnet": false, "largest_spin_moment_within_a_sphere_μB": 0.61}, "ground_state": {"method": "r²SCAN", "program": "dft", "energy_above_hull_meV_per_atom": 8, "magnetic_order": "antiferromagnetic"}, "notes_on_the_results": {"notes": ["In the calculated order, spins are opposed in all of the Co1–Co2 pairs at 2.78 Å and in all of the Co2–Co2 pairs at 2.78 Å. An element's sites are numbered as they come in the structure. The real crystal's pattern can be another.", "It isn't an altermagnet, since a translation takes one spin's atoms to the other's, which makes the two spins' bands the same at every k-point. None of the orders that were searched is one."]}}